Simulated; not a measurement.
{"formula": "ZrSiO4", "space_group": "I4_1/amd", "property": "a dopant's or impurity's charge states, levels and formation energy", "of": {"defect": "interstitial Co"}, "series": ["Guests between the atoms in ZrSiO4 (I4_1/amd)", "Co between the atoms in different crystals"], "results": {"r²SCAN": {"method": {"name": "r²SCAN supercell at one k-point, searched from several starting structures in PBEsol, corrected for its size, and set against HSE06's band edges, with the energies of the states that are stable or nearly so from a larger supercell of 252 atoms", "program": "VASP 6.6.1 for the supercells and the alignment of the band edges, and our DFT code for the host's permittivities, gap in HSE06 and competing phases, with our own scripts for the search, the relaxations and the size correction", "known_error": "As it's run here, against 10 measured levels of interstitials (all in Si or Ge), this method was 0.08 eV off on average, or 7% of the gap (18% at worst), where guessing mid-gap is 27% off. Any that it didn't find in the gap (2) count as at its edge. That passed our mark. The tests of the method as it's run here weren't blind: the calculation, and our rules for which values count, were refined after results on those cases had been seen, though nothing was fitted to them. Formation energies were checked only for 8 interstitial 3d metals in Si, and were 0.43 eV (16%) from measured ones on average, and mostly too low.", "formation_energies": "They are VASP's, all lowered by 0.10 eV, which is our DFT code's difference from it on single points at a charge of +1, each with its own elements. That is because VASP's PAW files here are lighter. At a charge of −3 the shifted energy still lies about 0.12 eV below our DFT code's."}, "values": {"host_band_gap_in_HSE06_eV": 6.45, "stable_charges": [3, 2, 1, 0, -1, -3], "further_charges_may_be_stable": true, "transition_levels": [{"charges": "+3/+2", "above_valence_band_eV": 1.63, "below_conduction_band_eV": 4.82}, {"charges": "+2/+1", "above_valence_band_eV": 2.79, "below_conduction_band_eV": 3.66}, {"charges": "+1/0", "above_valence_band_eV": 5.2, "below_conduction_band_eV": 1.25}, {"charges": "0/-1", "above_valence_band_eV": 5.46, "below_conduction_band_eV": 0.99}, {"charges": "-1/-3", "above_valence_band_eV": 6.13, "below_conduction_band_eV": 0.32}], "formation_energy_with_fermi_level_at_valence_band_top_eV": {"+4": -5.03, "+3": -5.07, "+2": -3.44, "+1": -0.65, "0": 4.55, "-1": 10.01, "-2": 16.16, "-3": 22.27}, "formation_energy_with_fermi_level_in_mid_gap_eV": 2.57, "growth_for_these_energies": {"favours_the_defect": "most", "chemical_potentials_from_elements_at_0_K_eV": {"Co": 0.0}, "in_equilibrium_with": ["elemental Co"]}, "unpaired_electrons": {"+3": 0, "+2": null, "+1": 2, "0": 1, "-1": 0, "-3": 0}}, "bader_charges": {"method": "Bader's partition of r²SCAN's density in our DFT code, on VASP's structures and spins, in units of e. They are usually much smaller than formal charges.", "by_the_cell's_charge": {"+3": {"guest": 1.41, "nearest_neighbours": [{"element": "O", "count": 6, "mean_charge": -1.42, "in_the_perfect_crystal": -1.52}]}, "+2": {"guest": 1.3, "nearest_neighbours": [{"element": "O", "count": 6, "mean_charge": -1.51, "in_the_perfect_crystal": -1.52}]}, "+1": {"guest": 0.85, "nearest_neighbours": [{"element": "O", "count": 6, "mean_charge": -1.52, "in_the_perfect_crystal": -1.52}]}, "0": {"guest": 0.37, "nearest_neighbours": [{"element": "Si", "count": 1, "mean_charge": 3.11, "in_the_perfect_crystal": 3.32}, {"element": "O", "count": 5, "mean_charge": -1.51, "in_the_perfect_crystal": -1.52}]}, "−1": {"guest": -0.23, "nearest_neighbours": [{"element": "Si", "count": 2, "mean_charge": 3.12, "in_the_perfect_crystal": 3.32}, {"element": "O", "count": 4, "mean_charge": -1.48, "in_the_perfect_crystal": -1.52}]}, "−3": {"guest": -0.52, "nearest_neighbours": [{"element": "Si", "count": 2, "mean_charge": 2.76, "in_the_perfect_crystal": 3.32}, {"element": "O", "count": 2, "mean_charge": -1.46, "in_the_perfect_crystal": -1.52}]}}}, "second_code": {"method": "Our DFT code repeated the stable states in r²SCAN as single points on VASP's structures and spins, with its own PAW files and its own energies of the elements. It then searched each for a lower electronic state, with the spin free and the atoms held. The structures, the band edges, any change in a larger supercell and any hydrogen-like estimate are taken from the first calculation, so those aren't checked.", "levels_above_valence_band": {"(+3/+2)": {"VASP_eV": 1.63, "dft_eV": 1.67, "difference_as_percent_of_the_gap": 0.7}, "(+2/+1)": {"VASP_eV": 2.79, "dft_eV": 2.82, "difference_as_percent_of_the_gap": 0.4}, "(+1/0)": {"VASP_eV": 5.2, "dft_eV": 5.26, "difference_as_percent_of_the_gap": 0.9}, "(0/−1)": {"VASP_eV": 5.46, "dft_eV": 5.5, "difference_as_percent_of_the_gap": 0.6}, "(−1/−3)": {"VASP_eV": 6.13, "dft_eV": 6.14, "difference_as_percent_of_the_gap": 0.2}}, "formation_energy_from_the_elements_in_mid_gap": {"VASP_eV": 2.67, "dft_eV": 2.57, "difference_as_percent": -3.8}, "search_by_charge": {"+3": "It found no state more than 0.05 eV lower.", "+2": "It found no state more than 0.05 eV lower.", "+1": "It found no state more than 0.05 eV lower.", "0": "It found no state more than 0.05 eV lower.", "−1": "It found no state more than 0.05 eV lower.", "−3": "It found no state more than 0.05 eV lower."}}, "g0w0": {"method": "Our DFT code ran G₀W₀ from r²SCAN, without spin–orbit coupling, on the host's own cell, with a k-mesh of 3×3×3, and on the defect's closed shells, with the supercell's 96 sites and one k-point. A closed shell's quasiparticle gives the level with the atoms held, and our own code corrects that for the cell's size, taking its charge as a point. VASP's energy of the relaxation that follows is added where an electron leaves, and subtracted where one arrives. A level that takes several electrons at once is the mean of its steps. These levels weren't converged in the cell's size or checked against measurements, and a d or f level can depend strongly on the functional from which G₀W₀ starts.", "host's_gap_eV": 7.19, "levels": {"(0/−1)": {"r²SCAN's_level_as_percent_of_HSE06's_gap": 85, "G₀W₀'s_level_above_its_valence_band_eV": 5.89, "as_percent_of_its_gap": 82, "steps": [{"from_charge": -1, "to_charge": 0, "G₀W₀'s_level_with_the_atoms_held_eV": 4.16, "r²SCAN's_relaxation_energy_eV": 1.73, "change_in_a_larger_supercell_eV": 0.01}]}, "(−1/−3)": {"r²SCAN's_level_as_percent_of_HSE06's_gap": 95, "G₀W₀'s_level_above_its_valence_band_eV": 6.68, "as_percent_of_its_gap": 93, "steps": [{"from_charge": -1, "to_charge": -2, "G₀W₀'s_level_with_the_atoms_held_eV": 7.28, "r²SCAN's_relaxation_energy_eV": 0.42, "change_in_a_larger_supercell_eV": -0.04}, {"from_charge": -3, "to_charge": -2, "G₀W₀'s_level_with_the_atoms_held_eV": 5.21, "r²SCAN's_relaxation_energy_eV": 1.33, "change_in_a_larger_supercell_eV": -0.01}]}}}}, "HSE06": {"method": {"name": "HSE06 supercell at one k-point, with the atoms relaxed from where r²SCAN left them after a search in PBEsol, and also from where the other hybrid did, and corrected for its size, with r²SCAN's changes of energy in a larger supercell of 252 atoms", "program": "Our DFT code, after the semilocal runs in VASP 6.6.1, with our own scripts for the search, the relaxations and the size correction", "known_error": "As it's run here, against 9 measured levels of interstitials (all in Si or Ge), this method was 0.13 eV off on average, or 12% of the gap (28% at worst), where guessing mid-gap is 26% off. Any that it didn't find in the gap (2) count as at its edge. That missed our pass mark, since it lacked over a fifth of the levels. It gave no value for 1 more. The tests of the method as it's run here weren't blind: the calculation, and our rules for which values count, were refined after results on those cases had been seen, though nothing was fitted to them."}, "values": {"host_band_gap_eV": 6.46, "stable_charges": [3, 2, 1, 0, -1, -2, -3], "transition_levels": [{"charges": "+3/+2", "above_valence_band_eV": 1.11, "below_conduction_band_eV": 5.35}, {"charges": "+2/+1", "above_valence_band_eV": 3.13, "below_conduction_band_eV": 3.33}, {"charges": "+1/0", "above_valence_band_eV": 5.62, "below_conduction_band_eV": 0.84}, {"charges": "0/-1", "above_valence_band_eV": 5.9, "below_conduction_band_eV": 0.56}, {"charges": "-1/-2", "above_valence_band_eV": 6.09, "below_conduction_band_eV": 0.36}, {"charges": "-2/-3", "above_valence_band_eV": 6.46, "below_conduction_band_eV": 0.0}], "capture_of_a_carrier": {"charge_before": 2, "captures": "electron", "zero_phonon_line_eV": 3.33, "relaxation_energy_eV": 1.02, "mean_phonon_energy_meV": 72, "huang_rhys_factor": 14.2, "classical_barrier_to_nonradiative_capture_eV": 1.3, "emission_peak_if_radiative_eV": 2.31, "emission_width_at_300_K_eV": 0.68}}}, "DD-RSH-CAM": {"method": {"name": "DD-RSH-CAM supercell at one k-point, with the atoms relaxed from where r²SCAN left them after a search in PBEsol, and also from where the other hybrid did, and corrected for its size, with r²SCAN's changes of energy in a larger supercell of 252 atoms", "program": "Our DFT code, after the semilocal runs in VASP 6.6.1, with our own scripts for the search, the relaxations and the size correction", "known_error": "As it's run here, against 9 measured levels of interstitials (all in Si or Ge), this method was 0.23 eV off on average, or 20% of the gap (54% at worst), and mostly too high, where guessing mid-gap is 26% off. Any that it didn't find in the gap (2) count as at its edge. That missed our pass mark, since it lacked over a fifth of the levels. It gave no value for 1 more. The tests of the method as it's run here weren't blind: the calculation, and our rules for which values count, were refined after results on those cases had been seen, though nothing was fitted to them."}, "values": {"host_band_gap_eV": 8.0, "stable_charges": [3, 2, 1, -2], "further_charges_may_be_stable": true, "transition_levels": [{"charges": "+3/+2", "above_valence_band_eV": 1.44, "below_conduction_band_eV": 6.56}, {"charges": "+2/+1", "above_valence_band_eV": 5.23, "below_conduction_band_eV": 2.77}, {"charges": "+1/-2", "above_valence_band_eV": 7.23, "below_conduction_band_eV": 0.76}], "capture_of_a_carrier": {"charge_before": 1, "captures": "hole", "zero_phonon_line_eV": 5.23, "relaxation_energy_eV": 1.15, "mean_phonon_energy_meV": 74, "huang_rhys_factor": 15.5, "classical_barrier_to_nonradiative_capture_eV": 3.62, "emission_peak_if_radiative_eV": 4.08, "emission_width_at_300_K_eV": 0.73}}}}, "formation_energy_from_the_elements_in_mid_gap": {"about": "The guest comes from its element at 0 K, and any atom that it replaces returns to its own, so no compound limits their chemical potentials. The Fermi level is in the middle of HSE06's gap, and each method has its own lowest charge there. The elements have r²SCAN's structures and magnetic orders in each method, but for weak moments and moves worth under 0.05 eV, and any change that r²SCAN found in a larger supercell is added in each. Unless it's noted otherwise, the r²SCAN and rev-vdW-DF2 values are VASP's, shifted by our DFT code's difference from it on single points in r²SCAN. The HSE06 value comes from the same code and supercells as its levels, with no dispersion forces. The rev-vdW-DF2 value comes from single points in VASP on r²SCAN's structures and spins, at each charge within 0.5 eV of the lowest in r²SCAN. HSE06's and rev-vdW-DF2's formation energies haven't been checked against measurements. HSE06's value rests on elemental Co, and a hybrid is poorly suited to a magnetic metal.", "r²SCAN": {"program": "VASP, shifted towards our DFT code", "charge": 1, "energy_eV": 2.57}, "HSE06": {"program": "our DFT code", "charge": 1, "energy_eV": 1.88, "by_charge_with_fermi_level_at_valence_band_top_eV": {"+3": -5.58, "+2": -4.47, "+1": -1.34, "0": 4.27, "−1": 10.17, "−2": 16.27, "−3": 22.72}}, "rev-vdW-DF2": {"program": "VASP, shifted towards our DFT code", "charge": 1, "energy_eV": 3.14}, "agreement": {"on_the_sign": "they agree", "spread_eV": 1.26, "spread_as_percent_of_the_mean_size": 50}}, "explaining_quantities": {"about": "These are for the first supercell, and the charges that came out stable, except those whose energy is only an estimate. Each functional relaxes from the last one's structure, and stops once it's predicted to gain under 8 meV more (16 in r²SCAN, after its first step), so distances may be a few hundredths of an Å off its own minimum, or still the last one's. One k-point can split bonds that should be equal, by as much as 6% for a soft centre in a narrow gap, and so a splitting of that size doesn't show a real distortion. A guest's move off its site may be false too. Orbitals are Kohn–Sham ones at the supercell's one k-point, which misses the band edges, and count from that functional's own valence-band top with no correction for the cell's charge, so they aren't transition levels. The nearest atoms needn't all be bonded.", "host_band_edges_on_r²SCAN's_structure_with_the_mean_potentials_aligned": {"r²SCAN": {"valence_band_top_eV": 0.0, "conduction_band_bottom_eV": 5.23}, "HSE06": {"valence_band_top_eV": -0.82, "conduction_band_bottom_eV": 5.63}}, "host_static_permittivity_in_r²SCAN_principal_values": [11.9, 12.6, 12.6], "r²SCAN": {"moments_and_shares": "within VASP's atomic spheres", "by_charge": {"+3": {"nearest_atoms_Å": {"O": [1.88, 1.88, 1.91, 1.91, 1.96, 1.96]}, "largest_move_of_a_host_atom_Å": 0.5, "the_cell's_moment_μB": 0, "highest_filled_orbital": {"eV": 0.07, "percent_on_the_guest": 51}, "lowest_empty_orbital": {"eV": 2.36, "percent_on_the_guest": 74}}, "+2": {"is_settled": false, "nearest_atoms_Å": {"O": [1.95, 1.95, 2.06, 2.06, 2.15, 2.15]}, "largest_move_of_a_host_atom_Å": 0.28, "the_cell's_moment_μB": 3, "moment_on_the_guest_μB": 2.6, "highest_filled_orbital": {"eV": 0.88, "percent_on_the_guest": 84}, "lowest_empty_orbital": {"eV": 2.52, "percent_on_the_guest": 93}}, "+1": {"nearest_atoms_Å": {"O": [1.97, 1.98, 2.09, 2.1, 2.31, 2.32]}, "largest_move_of_a_host_atom_Å": 0.26, "the_cell's_moment_μB": 2, "moment_on_the_guest_μB": 1.9, "highest_filled_orbital": {"eV": 2.48, "percent_on_the_guest": 93}, "lowest_empty_orbital": {"eV": 5.04, "percent_on_the_guest": 19}}, "0": {"nearest_atoms_Å": {"O": [1.91, 1.99, 2.17, 2.19, 2.28], "Si": [2.25]}, "largest_move_of_a_host_atom_Å": 0.39, "the_cell's_moment_μB": 1, "moment_on_the_guest_μB": 1.24, "highest_filled_orbital": {"eV": 3.25, "percent_on_the_guest": 77}, "lowest_empty_orbital": {"eV": 5.14, "percent_on_the_guest": 9}}, "-1": {"nearest_atoms_Å": {"O": [1.9, 1.9, 2.24, 2.26], "Si": [2.21, 2.23]}, "largest_move_of_a_host_atom_Å": 0.49, "the_cell's_moment_μB": 0, "highest_filled_orbital": {"eV": 3.16, "percent_on_the_guest": 84}, "lowest_empty_orbital": {"eV": 5.19, "percent_on_the_guest": 6}}, "-3": {"nearest_atoms_Å": {"O": [1.92, 2.04], "Si": [2.19, 2.23]}, "largest_move_of_a_host_atom_Å": 0.75, "the_cell's_moment_μB": 0, "highest_filled_orbital": {"eV": 3.64, "percent_on_the_guest": 80}, "lowest_empty_orbital": {"eV": 5.23, "percent_on_the_guest": 3}}}}, "HSE06": {"moments_and_shares": "Hirshfeld's and Voronoi's, in our DFT code", "by_charge": {"+3": {"nearest_atoms_Å": {"O": [1.86, 1.86, 1.9, 1.9, 1.94, 1.94]}, "largest_move_of_a_host_atom_Å": 0.52, "the_cell's_moment_μB": 0, "highest_filled_orbital": {"eV": -0.08, "percent_on_the_guest": 1}, "lowest_empty_orbital": {"eV": 4.12, "percent_on_the_guest": 66}}, "+2": {"nearest_atoms_Å": {"O": [1.95, 1.95, 2.07, 2.07, 2.15, 2.15]}, "largest_move_of_a_host_atom_Å": 0.28, "the_cell's_moment_μB": 3, "moment_on_the_guest_μB": 2.61, "highest_filled_orbital": {"eV": 0.36, "percent_on_the_guest": 31}, "lowest_empty_orbital": {"eV": 4.81, "percent_on_the_guest": 82}}, "+1": {"nearest_atoms_Å": {"O": [1.97, 1.97, 2.1, 2.1, 2.32, 2.32]}, "largest_move_of_a_host_atom_Å": 0.26, "the_cell's_moment_μB": 2, "moment_on_the_guest_μB": 1.88, "highest_filled_orbital": {"eV": 2.27, "percent_on_the_guest": 70}, "lowest_empty_orbital": {"eV": 6.29, "percent_on_the_guest": 6}}, "0": {"nearest_atoms_Å": {"O": [1.91, 2.0, 2.16, 2.19, 2.29], "Si": [2.25]}, "largest_move_of_a_host_atom_Å": 0.39, "the_cell's_moment_μB": 1, "moment_on_the_guest_μB": 1.29, "highest_filled_orbital": {"eV": 3.62, "percent_on_the_guest": 53}, "lowest_empty_orbital": {"eV": 6.36, "percent_on_the_guest": 3}}, "-1": {"nearest_atoms_Å": {"O": [1.88, 1.89, 2.24, 2.25], "Si": [2.19, 2.2]}, "largest_move_of_a_host_atom_Å": 0.47, "the_cell's_moment_μB": 0, "highest_filled_orbital": {"eV": 3.26, "percent_on_the_guest": 61}, "lowest_empty_orbital": {"eV": 6.41, "percent_on_the_guest": 5}}, "-2": {"nearest_atoms_Å": {"O": [1.99, 2.09, 2.13, 2.35], "Si": [2.17, 2.25]}, "largest_move_of_a_host_atom_Å": 0.78, "the_cell's_moment_μB": 1, "moment_on_the_guest_μB": 1.09, "highest_filled_orbital": {"eV": 4.37, "percent_on_the_guest": 28}, "lowest_empty_orbital": {"eV": 6.46, "percent_on_the_guest": 2}}, "-3": {"nearest_atoms_Å": {"O": [1.9, 2.04], "Si": [2.18, 2.22]}, "largest_move_of_a_host_atom_Å": 0.74, "the_cell's_moment_μB": 0, "highest_filled_orbital": {"eV": 3.83, "percent_on_the_guest": 28}, "lowest_empty_orbital": {"eV": 6.41, "percent_on_the_guest": 6}}}}, "DD-RSH-CAM": {"moments_and_shares": "Hirshfeld's and Voronoi's, in our DFT code", "by_charge": {"+4": {"is_settled": false, "nearest_atoms_Å": {"O": [1.9, 1.91, 1.96, 1.96, 1.97, 2.04]}, "largest_move_of_a_host_atom_Å": 0.47, "the_cell's_moment_μB": 5, "moment_on_the_guest_μB": 3.34, "highest_filled_orbital": {"eV": -0.01, "percent_on_the_guest": 0}, "lowest_empty_orbital": {"eV": 3.6, "percent_on_the_guest": 0}}, "+3": {"nearest_atoms_Å": {"O": [1.91, 1.91, 1.95, 1.95, 2.0, 2.0]}, "largest_move_of_a_host_atom_Å": 0.45, "the_cell's_moment_μB": 4, "moment_on_the_guest_μB": 3.34, "highest_filled_orbital": {"eV": -0.1, "percent_on_the_guest": 0}, "lowest_empty_orbital": {"eV": 5.3, "percent_on_the_guest": 79}}, "+2": {"nearest_atoms_Å": {"O": [1.94, 1.94, 2.07, 2.07, 2.15, 2.15]}, "largest_move_of_a_host_atom_Å": 0.28, "the_cell's_moment_μB": 3, "moment_on_the_guest_μB": 2.73, "highest_filled_orbital": {"eV": 0.02, "percent_on_the_guest": 12}, "lowest_empty_orbital": {"eV": 7.78, "percent_on_the_guest": 10}}, "+1": {"nearest_atoms_Å": {"O": [1.97, 1.97, 2.1, 2.11, 2.31, 2.32]}, "largest_move_of_a_host_atom_Å": 0.25, "the_cell's_moment_μB": 2, "moment_on_the_guest_μB": 2.02, "highest_filled_orbital": {"eV": 3.15, "percent_on_the_guest": 67}, "lowest_empty_orbital": {"eV": 7.77, "percent_on_the_guest": 5}}, "-2": {"nearest_atoms_Å": {"O": [2.03, 2.07, 2.09, 2.31], "Si": [2.2], "Zr": [2.54]}, "largest_move_of_a_host_atom_Å": 0.83, "the_cell's_moment_μB": 1, "moment_on_the_guest_μB": 1.88, "highest_filled_orbital": {"eV": 5.32, "percent_on_the_guest": 18}, "lowest_empty_orbital": {"eV": 8.02, "percent_on_the_guest": 1}}}}}, "structure": {"host": {"relaxed_in": "r²SCAN", "relaxed_by": "our DFT code", "origin_choice": 2, "cell": {"a": 6.623, "c": 5.988}, "sites": [["Zr", "4a", 0, 0.75, 0.125], ["Si", "4b", 0, 0.25, 0.375], ["O", "16h", 0, 0.066, 0.1958]], "starting_structure": "a measured one from the Crystallography Open Database"}, "defect_in_r²SCAN": {"supercell_vectors_Å": [[6.623, -6.623, 5.988], [6.623, 6.623, 5.988], [-6.623, -6.623, 5.988]], "the_16_nearest_atoms_from_the_guest_by_charge_Å": {"+3": [["O", -1.84, 0.24, -0.29], ["O", 1.84, 0.24, 0.29], ["O", 0.32, 1.28, -1.38], ["O", -0.32, 1.28, 1.39], ["O", 0.39, -1.54, -1.14], ["O", -0.39, -1.55, 1.14], ["Si", -1.8, 1.57, 0.73], ["Si", 1.8, 1.57, -0.73], ["Zr", -1.82, -1.94, -0.83], ["Zr", 1.82, -1.94, 0.83], ["O", -1.7, -0.6, -2.65], ["O", 1.71, -0.6, 2.65], ["Zr", -1.75, 1.53, -2.28], ["Zr", 1.75, 1.53, 2.28], ["Si", -1.65, -1.74, 2.23], ["Si", 1.65, -1.74, -2.23]], "+2, not settled": [["O", -1.9, 0.31, -0.29], ["O", 1.9, 0.31, 0.29], ["O", -0.43, -1.66, 1.14], ["O", 0.43, -1.66, -1.14], ["O", 0.39, 1.41, -1.57], ["O", -0.39, 1.41, 1.57], ["Si", -1.8, 1.61, 0.75], ["Si", 1.8, 1.61, -0.75], ["Zr", -1.8, -1.9, -0.8], ["Zr", 1.8, -1.9, 0.8], ["O", -1.67, -0.57, -2.64], ["O", 1.67, -0.57, 2.64], ["Zr", -1.72, 1.56, -2.27], ["Zr", 1.72, 1.56, 2.27], ["Si", -1.66, -1.76, 2.24], ["Si", 1.66, -1.76, -2.24]], "+1": [["O", 1.91, 0.4, 0.29], ["O", -1.91, 0.4, -0.3], ["O", -0.43, -1.68, 1.17], ["O", 0.43, -1.68, -1.18], ["O", -0.43, 1.51, 1.69], ["O", 0.43, 1.52, -1.7], ["Si", -1.76, 1.67, 0.75], ["Si", 1.76, 1.67, -0.76], ["Zr", 1.74, -1.79, 0.78], ["Zr", -1.74, -1.79, -0.79], ["O", 1.67, -0.5, 2.65], ["O", -1.67, -0.49, -2.66], ["Zr", 1.7, 1.62, 2.26], ["Zr", -1.7, 1.62, -2.27], ["Si", -1.67, -1.71, 2.24], ["Si", 1.67, -1.71, -2.25]], "0": [["O", -1.87, 0.31, -0.21], ["O", 1.9, 0.35, 0.5], ["O", 0.6, -1.83, -1.0], ["O", -0.28, -1.71, 1.33], ["Si", -1.38, 1.51, 0.94], ["O", 0.61, 1.51, -1.6], ["Zr", -1.59, -1.83, -0.62], ["Si", 1.87, 1.62, -0.57], ["Zr", 1.86, -1.82, 0.95], ["O", -0.27, 1.78, 2.16], ["O", -1.52, -0.57, -2.52], ["Zr", -1.55, 1.53, -2.07], ["O", -1.48, 2.74, -0.15], ["Si", 1.83, -1.79, -2.07], ["Si", -1.51, -1.76, 2.42], ["O", 1.85, 2.8, 0.52]], "-1": [["O", -1.84, 0.26, -0.39], ["O", 1.84, 0.26, 0.4], ["Si", -1.44, 1.49, 0.79], ["Si", 1.47, 1.49, -0.77], ["O", -0.41, -1.86, 1.18], ["O", 0.47, -1.89, -1.16], ["Zr", -1.67, -1.87, -0.78], ["Zr", 1.72, -1.87, 0.79], ["O", -0.42, 1.89, 2.05], ["O", 0.48, 1.93, -2.04], ["Zr", -1.62, 1.49, -2.24], ["O", -1.62, 2.71, -0.31], ["O", -1.61, -0.61, -2.69], ["Zr", 1.68, 1.49, 2.27], ["O", 1.66, 2.71, 0.34], ["O", 1.67, -0.61, 2.7]], "-3": [["O", -0.28, -1.9, 0.09], ["O", 1.81, 0.55, -0.76], ["Si", -1.39, 1.69, -0.21], ["Si", -1.48, -1.19, 1.17], ["Zr", 1.8, -1.58, -0.32], ["O", 1.8, -0.25, 1.65], ["Zr", -1.53, -1.34, -1.72], ["Zr", 1.54, 1.83, 1.2], ["O", -2.06, 0.73, -1.56], ["O", -0.5, 2.53, 1.07], ["O", 0.53, -1.56, -2.28], ["O", -1.77, -0.17, 2.47], ["Si", 1.69, 1.81, -1.78], ["O", -2.79, -1.45, 0.17], ["O", -2.78, 1.81, 0.79], ["O", 0.5, 1.78, -2.87]]}}}, "notes": {"on all the methods": ["Charges from +5 to −3 were calculated, in a supercell of 96 atoms whose images lie 11.1 Å apart. There, at one mean-value k-point, away from Γ, VASP relaxed 131 defect structures with PBEsol, and then, with r²SCAN, the best at each charge that the defect held. A relaxation stops, often at its first step in the second functional, once it is predicted to gain under 4 meV more in the first or 8 meV in the second (16 after its first step), and that gain is counted. One that runs out of steps may have up to 50 meV left. The size correction (after Kumagai and Oba) uses a static permittivity of 11.9 to 12.6 by axis. Of the structures in PBEsol, 56 began from random places, at charges of +4, +3, +2, +1, 0, −1, −2 and −3, and eight of these came to no usable end. Where PBEsol left other forms near the best there, the lowest few were relaxed in r²SCAN too. Last, 17 in PBEsol began from the best structure of a nearby charge. That stage found no clearly lower state that is counted. Since the first supercell's size can decide between close structures, one more of them, at a charge of −3, was relaxed in r²SCAN in a larger one too. No clearly lower state came of that.", "Only its likeliest places and some random ones were calculated, so a lower one may have been missed.", "A guest that takes a host atom's site, and leaves that atom between the others, can count as this defect too, but the search often misses such forms. The values aren't compared with those of the two as separate defects, which may cost less.", "Only the nearest neighbours are listed, so longer bonds may be left out.", "Every value leaves out spin–orbit coupling, which in r²SCAN hardly changes the host's gap.", "The host was relaxed with its symmetry kept. On a coarser k-mesh that both codes took, VASP's gap with the supercell's PAW files differs from our DFT code's in HSE06 by +0.007 eV (+0.1%), and in DD-RSH-CAM by +0.024 eV (+0.3%).", "DD-RSH-CAM's share of exact exchange comes from the electronic permittivity in r²SCAN, and wasn't made self-consistent. Fitted to the screening in the random-phase approximation on r²SCAN's bands, its inverse range is 1.47 Å⁻¹.", "The search can still miss a lower structure. In 91 settled defects of a random sample, twelve further random starting structures at each charge that they held lowered the least energy at some Fermi level by over 0.1 eV in 11, in r²SCAN's first supercell. The median of those falls was 0.4 eV (17% of the gap), and the largest 1.9 eV. Counting unstable charges too, 27 of 424 states fell by over 0.1 eV. This record's values include no such further random structures.", "To scale any error here, 0.1 eV is 1.6% of this crystal's gap in HSE06. The tests and other runs of ours that the methods' notes cite mostly used earlier builds of the programs."], "on r²SCAN": ["Aligned by the mean electrostatic potential, HSE06's valence-band top lies 0.82 eV below r²SCAN's, and its conduction-band bottom 0.40 eV above r²SCAN's, whose gap is 5.23 eV with the supercell's settings. Unless it is said below, a deep level stays put while those edges move, so its depth changes by that edge's shift.", "With r²SCAN, VASP also relaxed the states that are stable or nearly so in a larger supercell, of 252 atoms whose images lie 14.5 Å apart, and corrected them likewise. That changed their energies by +0.15 eV at +3, +0.02 eV at +2, −0.01 eV at +1, −0.02 eV at 0, −0.02 eV at −1, −0.06 eV at −2 and −0.06 eV at −3. One more state was run in that cell, but at a charge of +4, a carrier that was held in the first cell didn't stay localised there by our test, which can be too strict, so its energy is less sure. The results include those changes, while the structures and the relaxation that follows a capture are the first cell's. Any other charge takes the change of the nearest one that was repeated. Counting from the valence-band top, the first cell alone gave (+3/+2) at 1.76 eV; (+2/+1) at 2.82 eV; (+1/0) at 5.21 eV; (0/−1) at 5.46 eV; (−1/−3) at 6.15 eV. A still larger cell might move (+3/+2) by up to as much again, either way.", "The level (−1/−3) takes more than one electron at once, but there the charge −2 lies 0.02 eV higher, so near that a negative U isn't shown.", "At a charge of +3, it has 6 O at 1.88 to 1.96 Å. At a charge of +2, with three unpaired electrons and 87% of the atoms' spin on one Co, it has 6 O at 1.95 to 2.15 Å. At a charge of +1, with two unpaired electrons and 87% of the atoms' spin on one Co, it has 6 O at 1.97 to 2.32 Å. At a charge of 0, with one unpaired electron and 80% of the atoms' spin on one Co, it has 5 O at 1.91 to 2.28 Å and 1 Si at 2.25 Å. At a charge of −1, it has 4 O at 1.90 to 2.26 Å and 2 Si at 2.22 Å.", "Of that relaxation, 0.33 eV is the correction for the cell's size, mostly for the ions' polarisation beyond it. The motion and its forces are only those within the cell. By the forces that set off that motion, the phonons' mean energy is 70 meV, and so the Huang–Rhys factor is 15. That makes the band 0.63 eV wide at half its height in the cold, and 0.68 eV at 300 K. The two states' parabolas cross 1.7 eV up, which is the classical barrier to capture without light. Any error in HSE06's gap passes into these energies. Stiff modes rule the phonons' mean energy, so the Huang–Rhys factor is a lower bound. This isn't the light of a transition within Co's own d or f shells, which wasn't calculated. The electron is taken from its band's edge, though by this method it first traps itself in this crystal, by 0.57 eV, which would lower the zero-phonon line by as much. In our tests of an earlier version of this method in GaN, emission peaks were 0.15 to 0.9 eV too low, or 4 to 26% of its gap.", "Where Co has a partly filled d or f shell, its levels are less sure, since r²SCAN misplaces such a shell. The spin isn't settled, since in the first supercell, with one unpaired electron the charge of +2 lies only about 0.13 eV higher than with three.", "With the Fermi level less than 1.72 eV above the valence-band top its energy is below zero, so it would form until it had pushed the Fermi level back.", "The size correction reaches 2.8 eV in the first supercell, so the energy at a charge of +4 and +3 is less sure. The level (−1/−3) lies inside r²SCAN's own conduction band, and would leave the gap if it moved with that edge to HSE06's. By this method, the last electron at a charge of −3 is bound hardly more deeply, if at all, than one that traps itself in the perfect crystal, which gains 0.57 eV with its self-interaction avoided. So it may belong or pass to the host, and that charge may not be stable. Its structure at a charge of −3 isn't described here, and may differ by bonds that are broken or made. HSE06 often makes so wide a gap too narrow, by a few tenths of an eV or, in the widest, by over 2 eV, so levels may lie further from one edge or both than is given, and one just inside the true gap may be missed. The edges' error also passes into the formation energies of charged states, and of those with a shallow or localised carrier.", "The chemical potentials rest on energies at 0 K in r²SCAN, by our DFT code, of the elements, the host and any competing phases, each relaxed within its symmetry and searched for lower magnetic states in small cells. Those phases were picked from lists of known and predicted crystals by earlier calculations and learned potentials' estimates, so one may have been missed. Unmeasured cells that seem to be only the host with a little of the guest weren't counted."], "on HSE06": ["Our DFT code then relaxed the perfect cell and 13 of the defect's structures in HSE06, on the same lattice. The perfect cell's atoms moved by up to 0.01 Å, which gained 0.02 eV, and the defect's structures were given the same moves beforehand. The valence-band top and the gap of 6.46 eV are HSE06's by our DFT code for the crystal's own cell, whose atoms were relaxed likewise, but on a k-mesh and with its symmetry kept. That widened the gap by 0.01 eV.", "At each structure's end our DFT code searched for a lower electronic state, with the net spin free. The atoms were held in that search, so it can miss a state that is lower only once they have moved. At a charge of +4 the state that counts is that search's, with one unpaired electron, and lies 0.57 eV below the state with five unpaired electrons from which the search began, which is part of its gain on relaxing.", "At a charge of +4 the defect was also relaxed from the structure and spin that it has in DD-RSH-CAM, which gave the state that counts, whose gain on relaxing is from there. At a charge of +3 the defect was also relaxed from the structure and spin that it has in DD-RSH-CAM, which gave no clearly lower state that it holds tightly. At a charge of −3 the defect was also relaxed from the structure and spin that it has in DD-RSH-CAM, which gave no clearly lower state that it holds tightly. At a charge of −2 the defect was also relaxed from the structure and spin that it has in DD-RSH-CAM, which gave no clearly lower state that it holds tightly.", "With r²SCAN, VASP also relaxed the states that are stable or nearly so in a larger supercell, of 252 atoms whose images lie 14.5 Å apart, and corrected them likewise. That changed their energies by +0.15 eV at +3, +0.02 eV at +2, −0.01 eV at +1, −0.02 eV at 0, −0.02 eV at −1, −0.06 eV at −2 and −0.06 eV at −3. One more state was run in that cell, but at a charge of +4, a carrier that was held in the first cell didn't stay localised there by our test, which can be too strict, so its energy is less sure. HSE06 wasn't run in that cell, and its energies at those charges are given the same changes. A still larger cell might move a level by up to as much again, either way. Any other charge takes the change of the nearest one that was repeated.", "As the Fermi level rises through the gap, the defect's charge goes from +3 to +2, then +1, then 0, then −1, then −2, then −3. (+3/+2) lies 1.11 eV above the valence-band top and 5.35 eV below the conduction-band bottom. (+2/+1) lies 3.13 eV above the valence-band top and 3.33 eV below the conduction-band bottom. (+1/0) lies 5.62 eV above the valence-band top and 0.84 eV below the conduction-band bottom. (0/−1) lies 5.90 eV above the valence-band top and 0.56 eV below the conduction-band bottom. (−1/−2) lies 6.09 eV above the valence-band top and 0.36 eV below the conduction-band bottom. (−2/−3) lies 6.46 eV above the valence-band top and 0.00 eV below the conduction-band bottom.", "Counting from the valence-band top, the study from r²SCAN's energies, in HSE06's gap of 6.45 eV on r²SCAN's structure, has (+3/+2) at 1.63 eV; (+2/+1) at 2.79 eV; (+1/0) at 5.20 eV; (0/−1) at 5.46 eV; (−1/−3) at 6.13 eV.", "At a charge of +3, it has 6 O at 1.86 to 1.94 Å. At a charge of +2, with three unpaired electrons and 87% of the atoms' spin on one Co, it has 6 O at 1.95 to 2.15 Å. At a charge of +1, with two unpaired electrons and 87% of the atoms' spin on one Co, it has 6 O at 1.97 to 2.32 Å. At a charge of 0, with one unpaired electron and 75% of the atoms' spin on one Co, it has 5 O at 1.91 to 2.29 Å and 1 Si at 2.25 Å. At a charge of −1, it has 4 O at 1.88 to 2.25 Å and 2 Si at 2.20 Å.", "The defect's own relaxation in HSE06 gained 0.65 eV at +4, 0.02 eV at +3, 0.01 eV at +2, 0.01 eV at +1, 0.01 eV at 0, 0.03 eV at −1, 0.06 eV at −2 and 0.02 eV at −3.", "At a charge of +2 the defect can capture an electron from the conduction-band bottom, which frees 3.33 eV. The atoms then move, by 1.8 amu^½ Å in mass-weighted distance, and give 1.02 eV to phonons, so the emission peaks at 2.31 eV. Of that relaxation, 0.34 eV is the correction for the cell's size, mostly for the ions' polarisation beyond it. The motion and its forces are only those within the cell. By the forces that set off that motion, the phonons' mean energy is 72 meV, and so the Huang–Rhys factor is 14. That makes the band 0.64 eV wide at half its height in the cold, and 0.68 eV at 300 K. The two states' parabolas cross 1.3 eV up, which is the classical barrier to capture without light. Any error in HSE06's gap passes into these energies. Stiff modes rule the phonons' mean energy, so the Huang–Rhys factor is a lower bound. This isn't the light of a transition within Co's own d or f shells, which wasn't calculated. This hybrid's light, as it's calculated here, wasn't checked against measurement.", "Where Co has a partly filled d or f shell, its levels are less sure, since its starting structures and spins come from semilocal functionals, and a hybrid too can misplace such a shell. That near the conduction-band bottom, and at so high a charge, (−2/−3) may not lie in the gap at all, given the error of the correction for the cell's size.", "The charge −1 is stable by only 0.09 eV, which is within this method's error, so it may not be stable at all. In the study in r²SCAN, the last electron at a charge of −2 and −3 is bound hardly more deeply, if at all, than one that traps itself in the perfect crystal, which gains 0.57 eV with its self-interaction avoided. So it may belong or pass to the host, and those charges may not be stable. HSE06 often makes so wide a gap too narrow, by a few tenths of an eV or, in the widest, by over 2 eV, so levels may lie further from one edge or both than is given, and one just inside the true gap may be missed."], "on DD-RSH-CAM": ["Our DFT code then relaxed the perfect cell and 13 of the defect's structures in DD-RSH-CAM, on the same lattice. The perfect cell's atoms moved by up to 0.01 Å, which gained 0.13 eV, and the defect's structures were given the same moves beforehand. The valence-band top and the gap of 8.00 eV are DD-RSH-CAM's by our DFT code for the crystal's own cell, whose atoms were relaxed likewise, but on a k-mesh and with its symmetry kept. That narrowed the gap by 0.01 eV. DD-RSH-CAM's share of exact exchange falls from 100% at short range to 26% at long range, which is the inverse of the crystal's electronic permittivity, and is half way between at 0.3 Å. Where a band edge is made of d levels whose shell isn't full, DD-RSH-CAM's gap can be far too wide: by 1 to 3 eV in the monoxides from MnO to NiO (Liu et al., 2020, J. Phys.: Condens. Matter 32, 015502). In our tests it is 0.7 eV too wide in TiO₂, whose shell is empty, and in LiCoO₂, whose cobalt has no moment, it is 6.5 eV where HSE06 gives 4.2.", "At a charge of +4 the last holes include some on the host's atoms, up to 5.7 Å from the guest. Their level of 0.95 eV is hardly deeper, if at all, than that of a hole in the perfect crystal, which we estimate at 1.02 eV. So that charge isn't counted. Whether a charge more positive than +3 is stable isn't known.", "At each structure's end our DFT code searched for a lower electronic state, with the net spin free. The atoms were held in that search, so it can miss a state that is lower only once they have moved. At a charge of +4 the state that counts is that search's, with five unpaired electrons, and lies 0.64 eV below the state with one unpaired electron from which the search began, which is part of its gain on relaxing. At a charge of +3 the state that counts is that search's, with four unpaired electrons, and lies 0.68 eV below the state with no net spin from which the search began, which is part of its gain on relaxing. At a charge of −1 the state that counts is that search's, with opposed moments and no net spin, and lies 0.14 eV below the state with no net spin from which the search began, which is part of its gain on relaxing. At a charge of −3 the state that counts is that search's, with opposed moments and no net spin, and lies 1.26 eV below the state with no net spin from which the search began, which is part of its gain on relaxing.", "At a charge of +3 the defect was also relaxed from the structure and spin that it has in HSE06, which gave no clearly lower state that it holds tightly. At a charge of −1 the defect was also relaxed from the structure and spin that it has in HSE06, which gave no clearly lower state that it holds tightly. At a charge of −2 the defect was also relaxed from the structure and spin that it has in HSE06, which gave no clearly lower state that it holds tightly. At a charge of −3 the defect was also relaxed from the structure and spin that it has in HSE06, which gave no clearly lower state that it holds tightly.", "With r²SCAN, VASP also relaxed the states that are stable or nearly so in a larger supercell, of 252 atoms whose images lie 14.5 Å apart, and corrected them likewise. That changed their energies by +0.15 eV at +3, +0.02 eV at +2, −0.01 eV at +1, −0.02 eV at 0, −0.02 eV at −1, −0.06 eV at −2 and −0.06 eV at −3. One more state was run in that cell, but at a charge of +4, a carrier that was held in the first cell didn't stay localised there by our test, which can be too strict, so its energy is less sure. DD-RSH-CAM wasn't run in that cell, and its energies at those charges are given the same changes. A still larger cell might move a level by up to as much again, either way. Any other charge takes the change of the nearest one that was repeated.", "As the Fermi level rises through the gap, the defect's charge seems to go from +4 to +3, then +2, then +1, then −2. (+4/+3) isn't settled, and came out 0.95 eV above the valence-band top and 7.05 eV below the conduction-band bottom. (+3/+2) lies 1.44 eV above the valence-band top and 6.56 eV below the conduction-band bottom. (+2/+1) lies 5.23 eV above the valence-band top and 2.77 eV below the conduction-band bottom. (+1/−2) lies 7.23 eV above the valence-band top and 0.76 eV below the conduction-band bottom. It takes more than one electron at once (negative U), and there the charge 0 lies 0.14 eV higher and −1 lies 1.14 eV higher.", "Counting from the valence-band top, the study from r²SCAN's energies, in HSE06's gap of 6.4 eV, has (+3/+2) at 1.63 eV; (+2/+1) at 2.79 eV; (+1/0) at 5.20 eV; (0/−1) at 5.46 eV; (−1/−3) at 6.13 eV.", "At a charge of +3, with four unpaired electrons and 83% of the atoms' spin on one Co, it has 6 O at 1.91 to 2.00 Å. At a charge of +4, with five unpaired electrons and 67% of the atoms' spin on one Co, it has 6 O at 1.90 to 2.04 Å. At a charge of +2, with three unpaired electrons and 91% of the atoms' spin on one Co, it has 6 O at 1.94 to 2.15 Å. At a charge of +1, with two unpaired electrons and 88% of the atoms' spin on one Co, it has 6 O at 1.97 to 2.32 Å. At a charge of −2, with one unpaired electron and 66% of the atoms' spin on one Co, it has 4 O at 2.03 to 2.31 Å and 1 Si at 2.20 Å, and one O atom has moved 0.8 Å away from it.", "At a charge of −3 it can rearrange, but the best such structure that was found misses being stable by 0.08 eV where it comes nearest: it has 3 O at 1.98 to 2.37 Å and 2 Si at 2.18 to 2.41 Å, and one O atom has moved 0.8 Å away from it.", "The defect's own relaxation in DD-RSH-CAM gained 1.79 eV at +4, 0.77 eV at +3, 0.03 eV at +2, 0.02 eV at +1, 0.10 eV at 0, 0.31 eV at −1, 0.68 eV at −2 and 1.47 eV at −3.", "At a charge of +1 the defect can capture a hole from the valence-band top, which frees 5.23 eV. The atoms then move, by 1.9 amu^½ Å in mass-weighted distance, and give 1.15 eV to phonons, so the emission peaks at 4.08 eV. Of that relaxation, 0.40 eV is the correction for the cell's size, mostly for the ions' polarisation beyond it. The motion and its forces are only those within the cell. By the forces that set off that motion, the phonons' mean energy is 74 meV, and so the Huang–Rhys factor is 16. That makes the band 0.69 eV wide at half its height in the cold, and 0.73 eV at 300 K. The two states' parabolas cross 3.6 eV up, which is the classical barrier to capture without light. Any error in DD-RSH-CAM's gap passes into these energies. Stiff modes rule the phonons' mean energy, so the Huang–Rhys factor is a lower bound. This isn't the light of a transition within Co's own d or f shells, which wasn't calculated. This hybrid's light, as it's calculated here, wasn't checked against measurement.", "Where Co has a partly filled d or f shell, its levels are less sure, since its starting structures and spins come from semilocal functionals, and a hybrid too can misplace such a shell.", "The search can miss holes that are trapped on separate anions, and the hybrid was given a further start for them only where its notes say so, on one choice of atoms. So a state with several holes may lie lower than any here, by some tenths of an eV or more, which would move or add levels on the valence band's side."]}, "run_times": ["HSE06 single point, with a search for lower states, in our DFT code, 2 runs (96 to 97 atoms): 716 to 1,209 s each on 8 vCPUs (AMD EPYC, Intel Xeon).", "HSE06 relaxation, with a search for lower states, in our DFT code, 14 runs (96 to 97 atoms): 445 to 8,028 s each on 8 vCPUs (AMD EPYC, Intel Xeon).", "HSE06 band edges of the host in our DFT code (12 atoms): 14 s on 16 vCPUs (AMD EPYC).", "HSE06 relaxation of the host's own cell in our DFT code (12 atoms): 37 s on 8 vCPUs (Intel Xeon).", "HSE06 band edges of the host in our DFT code (12 atoms): 145 s on 8 vCPUs (Intel Xeon).", "DD-RSH-CAM single point, with a search for lower states, in our DFT code, 2 runs (96 to 97 atoms): 566 to 1,722 s each on 8 vCPUs (AMD EPYC).", "DD-RSH-CAM relaxation, with a search for lower states, in our DFT code, 14 runs (96 to 97 atoms): 405 to 18,012 s each on 8 vCPUs (AMD EPYC, Intel Xeon).", "DD-RSH-CAM band edges of the host in our DFT code (12 atoms): 18 s on 16 vCPUs (AMD EPYC).", "DD-RSH-CAM relaxation of the host's own cell in our DFT code (12 atoms): 68 s on 8 vCPUs (AMD EPYC).", "DD-RSH-CAM band edges of the host in our DFT code (12 atoms): 216 s on 8 vCPUs (Intel Xeon).", "HSE06 single point of a reference in our DFT code (2 atoms): 372 s on 8 vCPUs (AMD EPYC).", "r²SCAN single point, with a search for lower states, in our DFT code, 7 runs (96 to 97 atoms): 73 to 261 s each on 8 vCPUs (AMD EPYC, Intel Xeon).", "r²SCAN single point of a reference in our DFT code (2 atoms): 17 s on 8 vCPUs (AMD EPYC).", "G₀W₀ of the host in our DFT code (12 atoms): 8 s on 16 vCPUs (AMD EPYC).", "G₀W₀ of a doped supercell in our DFT code, 2 runs (97 atoms): 133 s each on 16 vCPUs (Intel Xeon)."]}